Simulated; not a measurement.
{"formula": "Mg3V5O4(BO3)4", "space_group": "P1", "property": "altermagnetism and spin splitting", "method": {"name": "r²SCAN+U (U = 1 eV on V)", "program": "dft", "known_error": "Its classing of a given order agreed with a second analysis for all 137 antiferromagnets in our tests, so it is as sure as the calculated order and structure."}, "notes": ["The remaining notes are on the crystal's structure and ground state.", "In our tests on oxides, the gap in r²SCAN with a U missed measured ones by 0.5 eV on average, and was about as often too wide as too narrow.", "r²SCAN+U can choose the wrong magnetic order, or give one to a crystal that really has none.", "With a U, an order of the d orbitals can distort a crystal far more than it really does."], "caution": "The crystal's structure or ground state is in some doubt; see the notes after the results.", "structure": {"cell": {"a": 3.096, "b": 9.244, "c": 9.44, "alpha": 90.31, "beta": 90.17, "gamma": 90.38}, "sites": [["Mg", "1a", 0, 0, 0], ["Mg", "1a", 0.032, 0.4952, 0.8783], ["Mg", "1a", 0.4986, 0.2062, 0.3787], ["V", "1a", 0.0015, 0.9788, 0.627], ["V", "1a", 0.0129, 0.482, 0.2521], ["V", "1a", 0.5083, 0.7218, 0.1261], ["V", "1a", 0.5242, 0.219, 0.7502], ["V", "1a", 0.5441, 0.7171, 0.4994], ["B", "1a", 0.0099, 0.9413, 0.3126], ["B", "1a", 0.0295, 0.4375, 0.5611], ["B", "1a", 0.5073, 0.2669, 0.0598], ["B", "1a", 0.5168, 0.7637, 0.8217], ["O", "1a", 0.0004, 0.863, 0.1856], ["O", "1a", 0.0342, 0.5918, 0.0768], ["O", "1a", 0.0357, 0.3631, 0.6892], ["O", "1a", 0.0403, 0.8623, 0.4386], ["O", "1a", 0.0484, 0.5836, 0.5596], ["O", "1a", 0.4876, 0.112, 0.5737], ["O", "1a", 0.4967, 0.3436, 0.1896], ["O", "1a", 0.4966, 0.8446, 0.9466], ["O", "1a", 0.5005, 0.1226, 0.0584], ["O", "1a", 0.5114, 0.8383, 0.6928], ["O", "1a", 0.5291, 0.3453, 0.9342], ["O", "1a", 0.5371, 0.6199, 0.8247], ["O", "1a", 0.5412, 0.6129, 0.3065], ["O", "1a", 0.9934, 0.0847, 0.3169], ["O", "1a", 0.9959, 0.093, 0.8049], ["O", "1a", 0.9997, 0.3604, 0.4343]], "relaxed_in": "r²SCAN+U (U = 1 eV on V)", "starting_structure": "a guess, made by putting other elements into another crystal's structure, and relaxing or resizing it with learned potentials"}, "values": {"is_altermagnet": false, "largest_spin_moment_within_a_sphere_μB": 1.99}, "ground_state": {"method": "r²SCAN+U", "program": "dft", "energy_above_hull_meV_per_atom": 7, "magnetic_order": "antiferromagnetic"}, "notes_on_the_results": {"notes": ["In the calculated order, spins are parallel out to 2.95 Å, and opposed in all of the V1–V4 pairs at 2.97 Å and in all of the V2–V3 pairs at 2.97 Å. An element's sites are numbered as they come in the structure. The real crystal's pattern can be another.", "It isn't an altermagnet, since a translation takes one spin's atoms to the other's, which makes the two spins' bands the same at every k-point. None of the orders that were searched is one.", "The remaining notes are on the crystal's structure and ground state.", "The crystal's relaxation began in space group Pm with 28 atoms in the primitive cell, and didn't keep that symmetry.", "Against the structure on which the magnetic orders were first compared, the lowest one's relaxation shifts atoms by up to 0.11 Å."]}}